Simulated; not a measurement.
{"formula": "Zr3NiRhAuAl3", "space_group": "P-6", "property": "plasma frequency and Fermi velocity", "method": {"name": "r²SCAN", "program": "The DFT code and BoltzTraP2 26.3.1", "known_error": "In our tests on 28 metals, its plasma frequencies missed the measured ones by 13% in the median and were mostly too high, most of all in the magnets Fe and FeSn, at 1.7 and 2.6 times the measured."}, "notes": ["BoltzTraP2 interpolated the bands from 406 irreducible k-points. The sums over the Fermi surface are at 300 K, without spin–orbit coupling. The plasma frequency is Drude's, unscreened. All electrons are taken to have one mean free path λ, which isn't calculated. Correlations that make electrons heavier are left out."], "caution": "Some of these results are doubtful; see the notes after them.", "values": {"plasma_frequency_eV": 2.95, "rms_fermi_velocity_1e5_m_per_s": 4.71, "resistivity_times_mean_free_path_1e-16_ohm_m2": 27.5, "lowest_plasma_frequency_eV": 0.73, "highest_plasma_frequency_eV": 5.01, "resistivity_times_mean_free_path_along_best_axis_1e-16_ohm_m2": 9.66, "resistivity_times_mean_free_path_along_worst_axis_1e-16_ohm_m2": 364}, "structure": {"cell": {"a": 7.113, "c": 3.535}, "sites": [["Zr", "3j", 0.0168, 0.4057, 0], ["Ni", "1a", 0, 0, 0], ["Rh", "1d", "1/3", "2/3", 0.5], ["Au", "1f", "2/3", "1/3", 0.5], ["Al", "3k", 0.2439, 0.2406, 0.5]], "relaxed_in": "r²SCAN", "starting_structure": "a calculated one from the Open Quantum Materials Database"}, "ground_state": {"method": "r²SCAN", "program": "dft", "energy_above_hull_meV_per_atom": 5, "magnetic_order": "none"}, "notes_on_the_results": {"notes": ["The plasma frequency is 0.73 eV in the ab plane and 5.01 along c, with a root mean square of 2.95. On their own k-mesh, these sums have 0.26 states per eV and atom at the Fermi level.", "The resistivity times λ is 364 × 10⁻¹⁶ Ω m² in the ab plane and 9.66 along c, with a harmonic mean of 27.5.", "Its free electrons move almost only along one direction. Such a metal often opens a gap by a Peierls distortion, which needs a larger cell or less symmetry than the relaxation allows."]}, "run_times": {"this_property": ["r²SCAN single point with band energies (9 atoms, 396 k-points, bands at 63 k-points): 22 s on 4 vCPUs (AMD EPYC).", "r²SCAN single point with band energies, 4 runs (9 atoms, 396 k-points): from 15 s (bands at 150 k-points) to 40 s (bands at 320 k-points) on 16 vCPUs, summing to 89 s.", "BoltzTraP2, band interpolation and Boltzmann transport, 3 runs (9 atoms, 6 bands): from 4 s (63 irreducible k-points) to 6 s (406 irreducible k-points) on 4 vCPUs (AMD EPYC), summing to 15 s.", "Together these used 26 vCPU-minutes."]}}